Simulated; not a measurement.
{"formula": "BaYAgTe3", "space_group": "C2/m", "property": "orbital make-up of the electronic states", "method": {"name": "r²SCAN+rVV10, with Löwdin's projections of the states", "program": "our DFT code", "known_error": "In our tests on 61 crystals, our DFT code and VASP agreed within 0.05 eV on a centre and 1 point on a share nine times in ten, but another choice of orbitals often changes a share by 10 to 60% of itself, and typically moves a centre by 0.1 eV, or by 0.3 for an early metal's d and 0.7 for a metal's p."}, "notes": ["Our DFT code projects the states on free atoms' orbitals, made orthogonal by Löwdin's method, and our own script averages over energy, so counts and shares are approximate.", "A shell's centre is the mean energy of the middle 80% of its filled states, over all its element's atoms, and its marks are the means around their 10% and 90% points. Its count includes its share of the bonds, so a formally empty shell has one too.", "Energies are from the valence-band top, and states are counted down to −12 eV, or −17 for Ba 5p, Y 4d, Te 5s and Te 5p. A shell may have gaps between its marks, so its centre is a mean and needn't be a level. Weight in a distant band can pull a mark far out, and the centre too.", "The shares of the highest filled and the lowest empty state are means over any states that are degenerate with them. Those within 0.3 eV can differ, since a flatter band nearby can outweigh that state.", "The rest of the states lies in shells that aren't named, such as most elements' outer s, or in no orbital, as between the atoms. Most metals' empty p shells aren't projected on, so their neighbours' counts and shares take in part of that weight.", "The empty d shell of Ba is projected on for the shares, and not for the counts.", "The d shells of Ba and Y are wide enough to take in part of the neighbours' states, so their weight in the filled states can be too high.", "These states are calculated without spin–orbit coupling, which would split Ba 5p and Te 5p.", "The remaining notes are on the crystal's structure and ground state.", "r²SCAN+rVV10 puts Cu's and Ag's filled d levels too high, so such a compound's gap is typically 0.6 to 1.1 eV too narrow, and can close.", "With spin–orbit coupling a gap in r²SCAN+rVV10 is usually too narrow, so it needn't be nearer the real one than the gap without."], "values": {"filled_shells": {"Ag 4d": {"electrons_per_atom": 9.9, "centre_eV": -3.86, "lower_mark_eV": -4.4, "upper_mark_eV": -2.4}, "Ba 5p": {"electrons_per_atom": 6.0, "centre_eV": -13.22, "lower_mark_eV": -13.4, "upper_mark_eV": -12.5}, "Y 4d": {"electrons_per_atom": 1.8, "centre_eV": null, "lower_mark_eV": null, "upper_mark_eV": -1.2}, "Te 5s": {"electrons_per_atom": 1.8, "centre_eV": -10.62, "lower_mark_eV": -11.3, "upper_mark_eV": -9.3}, "Te 5p": {"electrons_per_atom": 4.9, "centre_eV": -2.17, "lower_mark_eV": -4.0, "upper_mark_eV": -0.8}}, "shares_within_0.3_eV_of_the_valence_band_top_percent": {"Te 5p": 75, "Ag 4d": 14, "Y 4d": 5, "Ba 5d": 3, "the rest": 3}, "shares_within_0.3_eV_of_the_conduction_band_bottom_percent": {"Y 4d": 52, "Ba 5d": 35, "Te 5p": 6, "Te 5s": 1, "the rest": 7}, "shares_of_the_highest_filled_state_percent": {"Te 5p": 76, "Ag 4d": 15, "Y 4d": 4, "Ba 5d": 3, "the rest": 1}, "shares_of_the_lowest_empty_state_percent": {"Y 4d": 52, "Ba 5d": 39, "Te 5p": 2, "Te 5s": 1, "the rest": 6}}, "structure": {"cell": {"a": 19.639, "b": 4.495, "c": 9.205, "beta": 102.44}, "sites": [["Ag", "4i", 0.0333, 0, 0.7091], ["Ba", "4i", 0.3682, 0, 0.9298], ["Y", "4i", 0.3359, 0, 0.416], ["Te", "2a", 0, 0, 0], ["Te", "2d", 0, 0.5, 0.5], ["Te", "4i", 0.1736, 0, 0.3632], ["Te", "4i", 0.1809, 0, 0.8175]], "relaxed_in": "r²SCAN+rVV10", "starting_structure": "a calculated one from the Open Quantum Materials Database"}, "ground_state": {"method": "r²SCAN+rVV10", "program": "our DFT code", "energy_above_hull_meV_per_atom": 62, "magnetic_order": "none"}, "notes_on_the_results": {"notes": ["Part of Y 4d lies far down, among the s bands, which pull its lower mark down to −9.1 eV, and can pull its centre too, which comes out at −2.92 eV, so neither is given as a value.", "The highest energy at which Ba 5p holds most of the states is −12.97 eV, and the next band begins 1.50 eV above that.", "The remaining notes are on the crystal's structure and ground state.", "The crystal lies 62 meV per atom above another structure of this formula, a measured one (COD 1509226) in space group Cmcm."]}, "run_times": {"this_property": ["Our DFT code, r²SCAN+rVV10 single point with density of states, 2 runs (12 atoms, 196 k-points, 1,183-point k-mesh for the density of states): 96 s to 1.7 min each on 16 vCPUs (AMD EPYC).", "Of these, the runs added for the analysis of the shells (methods run: r²SCAN+rVV10) used 26 vCPU-minutes.", "Of these, the runs added for the analysis of the band edges (methods run: r²SCAN+rVV10) used 28 vCPU-minutes.", "A calculation may also rest on runs that weren't added for it."]}}